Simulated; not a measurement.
{"formula": "PdCu5Au6", "space_group": "Immm", "property": "orbital make-up of the electronic states", "method": {"name": "r²SCAN, with Löwdin's projections of the states", "program": "our DFT code", "known_error": "In our tests on 61 crystals, our DFT code and VASP agreed within 0.05 eV on a centre and 1 point on a share nine times in ten, but another choice of orbitals often changes a share by 10 to 60% of itself, and typically moves a centre by 0.1 eV, or by 0.3 for an early metal's d and 0.7 for a metal's p."}, "notes": ["Our DFT code projects the states on free atoms' orbitals, made orthogonal by Löwdin's method, and our own script averages over energy, so counts and shares are approximate.", "A shell's centre is the mean energy of the middle 80% of its filled states, over all its element's atoms, and its marks are the means around their 10% and 90% points. Its count includes its share of the bonds, so a formally empty shell has one too.", "Energies are from the Fermi level, and states are counted down to −12 eV. A shell may have gaps between its marks, so its centre is a mean and needn't be a level. Weight in a distant band can pull a mark far out, and the centre too.", "Densities of states are of both spins, and are converged to about 5%, except beside narrow peaks and in dips. Those at the Fermi level are averaged over about 0.1 eV, so beside a steep edge they take in its tail.", "These states are calculated without spin–orbit coupling, which would split Au 5d."], "caution": "Some of these results are doubtful; see the notes after them.", "structure": {"cell": {"a": 4.056, "b": 7.277, "c": 12.054}, "sites": [["Pd", "2a", 0, 0, 0], ["Cu", "2d", 0.5, 0, 0.5], ["Cu", "4i", 0, 0, 0.3273], ["Cu", "4j", 0.5, 0, 0.1602], ["Au", "4h", 0, 0.2343, 0.5], ["Au", "8l", 0, 0.2601, 0.1689]], "relaxed_in": "r²SCAN", "starting_structure": "a calculated one from the Alexandria database"}, "values": {"filled_shells": {"Pd 4d": {"electrons_per_atom": 9.5, "centre_eV": -2.45, "lower_mark_eV": -5.3, "upper_mark_eV": -1.1}, "Cu 3d": {"electrons_per_atom": 9.8, "centre_eV": -2.44, "lower_mark_eV": -4.4, "upper_mark_eV": -1.6}, "Au 5d": {"electrons_per_atom": 9.7, "centre_eV": -4.73, "lower_mark_eV": -6.4, "upper_mark_eV": -2.2}}, "states_at_the_fermi_level_per_eV_per_atom": 0.28, "mean_states_per_eV_per_atom_in_ranges_from_the_fermi_level": {"−1.5 to 0 eV": 0.57, "−0.3 to 0 eV": 0.29, "0 to 0.3 eV": 0.27, "0 to 1.5 eV": 0.27}, "shares_at_the_fermi_level_percent": {"Au 5d": 16, "Cu 3d": 14, "Pd 4d": 7, "the rest": 62}, "states_at_the_fermi_level_per_eV_per_atom_of_its_element": {"Pd 4d": 0.24, "Cu 3d": 0.097, "Au 5d": 0.092}}, "ground_state": {"method": "r²SCAN", "program": "our DFT code", "energy_above_hull_meV_per_atom": 6, "magnetic_order": "none"}, "notes_on_the_results": {"notes": ["Within 1.5 eV of the Fermi level the density of states, per eV and atom and averaged over about 0.1 eV, is highest (1.84) at the lower end of that range. Within 1.5 eV of the Fermi level it is lowest (0.25) at the upper end of that range.", "The rest of the states lies in shells that aren't named, such as most elements' outer s, or in no orbital, as between the atoms. At the Fermi level it is so large that the named shells are a poor description. Most metals' empty p shells aren't projected on, so their neighbours' counts and shares take in part of that weight."]}, "run_times": {"this_property": ["Our DFT code, r²SCAN single point with density of states (12 atoms, 9×9×9 k-mesh, 17×17×17 k-mesh for the density of states): 81 s on 16 vCPUs (AMD EPYC)."]}}